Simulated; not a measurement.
{"formula": "NiCo2PdTe6", "space_group": "R3", "property": "plasma frequency and Fermi velocity", "method": {"name": "r²SCAN", "program": "The DFT code and BoltzTraP2 26.3.1", "known_error": "In our tests on 28 metals, its plasma frequencies missed the measured ones by 13% in the median and were mostly too high, most of all in the magnets Fe and FeSn, at 1.7 and 2.6 times the measured."}, "notes": ["BoltzTraP2 interpolated the bands from 4075 irreducible k-points. The sums over the Fermi surface are at 300 K, without spin–orbit coupling. The plasma frequency is Drude's, unscreened. All electrons are taken to have one mean free path λ, which isn't calculated. Correlations that make electrons heavier are left out.", "These are the figures of the magnetic order that is given, and can change much with that order.", "The remaining notes are on the crystal's structure and ground state.", "r²SCAN can give a metal moments that are too large, or that the real one lacks, and can choose the wrong order."], "values": {"plasma_frequency_eV": 3.06, "rms_fermi_velocity_1e5_m_per_s": 3.89, "resistivity_times_mean_free_path_1e-16_ohm_m2": 23.0, "lowest_plasma_frequency_eV": 2.87, "highest_plasma_frequency_eV": 3.4, "resistivity_times_mean_free_path_along_best_axis_1e-16_ohm_m2": 20.2, "resistivity_times_mean_free_path_along_worst_axis_1e-16_ohm_m2": 24.7, "spin_polarisation_of_current_percent": 52}, "structure": {"cell": {"a": 6.682, "c": 17.182}, "sites": [["Ni", "3a", 0, 0, 0], ["Co", "3a", 0, 0, 0.199], ["Co", "3a", 0, 0, 0.6956], ["Pd", "3a", 0, 0, 0.4979], ["Te", "9b", -0.0179, 0.3378, 0.935], ["Te", "9b", 0.0406, 0.6817, 0.7646]], "relaxed_in": "r²SCAN", "starting_structure": "a calculated one from the Alexandria database"}, "ground_state": {"method": "r²SCAN", "program": "dft", "energy_above_hull_meV_per_atom": 80, "magnetic_order": "ferromagnetic"}, "notes_on_the_results": {"notes": ["The plasma frequency is 2.87 eV in the ab plane and 3.40 along c, with a root mean square of 3.06.", "The resistivity times λ is 24.7 × 10⁻¹⁶ Ω m² in the ab plane and 20.2 along c, with a harmonic mean of 23.0.", "The mean plasma frequency is 2.66 eV for the majority spin and 1.50 eV for the minority spin, which add in squares. In these sums the two spins have 0.26 and 0.26 states per eV and atom, with root-mean-square velocities of 4.78 and 2.72 × 10⁵ m/s. With one relaxation time, the current's spin polarisation is 52%, in favour of the majority spin."]}, "run_times": {"this_property": ["r²SCAN single point with band energies, 17 runs (10 atoms, 8×8×8 k-mesh, spin-polarised): from 30 s (bands at 60 k-points) to 1.8 min (bands at 464 k-points) on 16 vCPUs, summing to 23 min.", "BoltzTraP2, band interpolation and Boltzmann transport, 4 runs (10 atoms): from 3 s (10 bands, 60 irreducible k-points) to 10 s (11 bands, 1,342 irreducible k-points) on 4 vCPUs (AMD EPYC), summing to 24 s.", "BoltzTraP2, band interpolation and Boltzmann transport (10 atoms, 10 bands, 4,075 irreducible k-points): 50 s on 32 vCPUs (AMD EPYC).", "Together these used 6.5 vCPU-hours."]}}